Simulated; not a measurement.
{"formula": "Ca3Mg2Au4", "space_group": "C2/m", "property": "plasma frequency and Fermi velocity", "method": {"name": "r²SCAN", "program": "The DFT code and BoltzTraP2 26.3.1", "known_error": "In our tests on 28 metals, its plasma frequencies missed the measured ones by 13% in the median and were mostly too high, most of all in the magnets Fe and FeSn, at 1.7 and 2.6 times the measured."}, "notes": ["BoltzTraP2 interpolated the bands from 15594 irreducible k-points. The sums over the Fermi surface are at 300 K, without spin–orbit coupling. The plasma frequency is Drude's, unscreened. All electrons are taken to have one mean free path λ, which isn't calculated. Correlations that make electrons heavier are left out."], "structure": {"cell": {"a": 12.11, "b": 4.328, "c": 9.073, "beta": 116.45}, "sites": [["Ca", "2a", 0, 0, 0], ["Ca", "4i", 0.3725, 0, 0.2952], ["Mg", "4i", 0.3236, 0, 0.6534], ["Au", "4i", 0.0777, 0, 0.4192], ["Au", "4i", 0.2897, 0, 0.9289]], "relaxed_in": "r²SCAN", "starting_structure": "a calculated one from the Alexandria database"}, "values": {"plasma_frequency_eV": 4.24, "rms_fermi_velocity_1e5_m_per_s": 5.73, "resistivity_times_mean_free_path_1e-16_ohm_m2": 17.4, "lowest_plasma_frequency_eV": 3.65, "highest_plasma_frequency_eV": 4.91, "resistivity_times_mean_free_path_along_best_axis_1e-16_ohm_m2": 13.9, "resistivity_times_mean_free_path_along_worst_axis_1e-16_ohm_m2": 22.4}, "ground_state": {"method": "r²SCAN", "program": "dft", "energy_above_hull_meV_per_atom": 35, "magnetic_order": "none"}, "notes_on_the_results": {"notes": ["The plasma frequency is 4.91 eV along b, 4.07 at 10° from a and 3.65 at 10° from the normal to the ab plane, with a root mean square of 4.24. On their own k-mesh, these sums have 0.50 states per eV and atom at the Fermi level.", "The resistivity times λ is 13.9 × 10⁻¹⁶ Ω m² along b, 17.9 at 12° from a and 22.4 at 12° from the normal to the ab plane, with a harmonic mean of 17.4."]}, "run_times": {"this_property": ["r²SCAN single point with band energies, 25 runs (9 atoms, 240 k-points): from 7 s (bands at 119 k-points) to 38 s (bands at 1,482 k-points) on 16 vCPUs (AMD EPYC), summing to 11 min.", "BoltzTraP2, band interpolation and Boltzmann transport, 4 runs (9 atoms, 5 bands): from 5 s (119 irreducible k-points) to 17 s (2,017 irreducible k-points) on 4 vCPUs (Intel Xeon), summing to 35 s.", "BoltzTraP2, band interpolation and Boltzmann transport, 2 runs (9 atoms, 5 bands): 96 s (5,931 irreducible k-points) and 18 min (15,594 irreducible k-points) on 32 vCPUs (AMD EPYC).", "Together these used 13 vCPU-hours."]}}